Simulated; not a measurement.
{"guest": "Sc", "face": "CoSi₂(110)", "about": "Sc in place of Si, from the face inwards. That bears on whether it gathers at the face of a growing film of CoSi2, or is buried in it. The face was cut from the crystal with a = 5.35 Å, with Co and Si outermost.", "method": "Plane-wave PAW DFT in VASP 6.6.1, with its usual datasets at 450 eV. rev-vdW-DF2 made the structures, from the proposals of the learned potential PET-MAD. RPBE, BEEF-vdW and r²SCAN+rVV10 are single points on those, with all lengths scaled to each one's own lattice. The face is an ideal one, in a small cell with no other defect, and energies are electronic unless they say otherwise. The slab is Co24Si48, 9.5 Å thick with its lowest 24 atoms held, in a cell of 0.81 nm² by 23 Å. Its k-mesh is 2×2 shifted for structures and 4×4 shifted for energies, which are extrapolated from a Gaussian smearing of 0.2 eV, and have a dipole correction. The slab's runs have no spin, and each state was tested for a magnet from one start in rev-vdW-DF2. Against rev-vdW-DF2's, lengths are +0.7% in RPBE, +0.2% in BEEF-vdW, -0.7% in r²SCAN+rVV10. The guest is counted from solid Sc, and the atom that it replaces from solid Si, which needn't be in equilibrium with this compound.", "search": "One Si atom was replaced in each of 3 of its planes. At each site, PET-MAD relaxed 32 starts up to 1.5 Å off the site, and DFT the lowest one or two that stayed within 2.4 Å of it and left the other atoms on theirs. Any structure in which whole planes of the film had slid was set aside, even if lower, since these values are for the unfaulted film. The guest may be lower between the atoms, on top of the face, or where a neighbour has filled the site, none of which is sought here, and nor is any barrier.", "known_errors": ["Our check against measurements, mostly quoted ones, had only lone atoms in pure metals, with no halogen and only two on a lattice site. It added the interstitials' zero-point energies. For the deepest H's energy against the enthalpy of solution in the bulk, in 14 cases (H), rev-vdW-DF2 was off by a mean 0.11 eV (24% of their mean size), and by 21% in the changes between them, which met our mark. The first figure is 42% in RPBE, 52% in BEEF-vdW and 23% in r²SCAN+rVV10. For the face's state against the deepest, beside the enthalpy of segregation, in 15 cases (C, S, Si and H), rev-vdW-DF2 was off by a mean 0.29 eV (23% of their mean size), and by 56% in the changes between them, which missed our mark. The first figure is 25% in RPBE, 25% in BEEF-vdW and 30% in r²SCAN+rVV10. Those on a lattice site were off by 0.70 eV (50%) and 0.75 eV (79%), against measurements that we had marked beforehand as weak.", "In random samples, the differences between a case's states and tops moved by a mean 0.01 eV (1% of their mean size) and at most 0.10 eV, in 174 cases, with two more k-points each way in rev-vdW-DF2. Lone atoms' formation energies then moved by a mean 0.01 eV (1% of their mean size) and at most 0.14 eV, in 171 cases. The Bader charges' grid wasn't tested.", "Our DFT code, a second code with its own datasets, differed on the energies between states and tops by a mean 0.02 eV (1% of their mean size) and at most 0.14 eV, in 122 cases, and in r²SCAN+rVV10 by a mean 0.02 eV (1% of their mean size) and at most 0.15 eV, in 122 cases. It didn't repeat the formation energies.", "On lattice sites, a larger slab moved those differences in rev-vdW-DF2 by a mean 0.11 eV (13% of their mean size) and at most 0.53 eV, in 18 cases, and the formation energies by a mean 0.09 eV (5% of their mean size) and at most 0.59 eV, in 20 cases.", "Between the atoms, a larger slab moved those differences in rev-vdW-DF2 by a mean 0.08 eV (4% of their mean size) and at most 0.37 eV, in 9 cases, and the formation energies by a mean 0.05 eV (4% of their mean size) and at most 0.20 eV, in 9 cases.", "With three times the starts, on the same potential, 1 of 119 states and 1 of 15 tops were new or over 0.05 eV lower."], "sites": [{"site_under_the_outermost_atoms_Å": 0.0, "the_guest_lies": "in the site", "formation_energy_eV": {"rev-vdW-DF2": -0.66, "RPBE": -0.56, "BEEF-vdW": -0.67, "r²SCAN+rVV10": -0.62, "range": "0.11 eV, 18% of their mean size", "signs": "agree"}, "energy_over_that_at_3.8_Å_eV": {"rev-vdW-DF2": -0.84, "RPBE": -0.87, "BEEF-vdW": -0.9, "r²SCAN+rVV10": -1.14, "range": "0.30 eV, 32% of their mean size", "signs": "agree"}, "in_rev-vdW-DF2": {"move_off_the_site_Å": 0.43, "height_over_the_clean_face's_outermost_atoms_Å": 0.38, "nearest_neighbours_Å": {"Co": [2.54, 2.54, 2.59], "Si": [2.74, 2.83, 2.9, 2.9]}, "bader_charge_e": 1.37, "largest_move_of_a_film_atom_Å": 0.2, "it_and_its_neighbours_Å": "Sc 0.00 0.00 0.38; Co 2.51 0.07 -0.02; Co -0.77 2.38 -0.02; Co -0.75 -1.06 -1.85; Si 1.57 2.22 -0.02; Si -1.61 -2.27 -0.12; Si 1.58 -1.01 -1.83; Si -1.48 1.16 -1.83"}}, {"site_under_the_outermost_atoms_Å": 1.9, "the_guest_lies": "in the site", "formation_energy_eV": {"rev-vdW-DF2": 0.18, "RPBE": 0.32, "BEEF-vdW": 0.22, "r²SCAN+rVV10": 0.48, "range": "0.30 eV, 100% of their mean size", "signs": "agree"}, "energy_over_that_at_3.8_Å_eV": {"rev-vdW-DF2": 0.0, "RPBE": 0.02, "BEEF-vdW": 0.0, "r²SCAN+rVV10": -0.04, "range": "0.06 eV, of values near zero", "signs": "too near zero to tell"}, "in_rev-vdW-DF2": {"move_off_the_site_Å": 0.09, "height_over_the_clean_face's_outermost_atoms_Å": -1.78, "nearest_neighbours_Å": {"Co": [2.4, 2.43, 2.44, 2.51], "Si": [2.71, 2.74, 2.74, 2.74, 2.78, 2.78]}, "bader_charge_e": 1.33, "largest_move_of_a_film_atom_Å": 0.19, "it_and_its_neighbours_Å": "Sc 0.00 0.00 -1.78; Co -0.80 -1.13 0.18; Co -0.81 2.29 -1.94; Co 2.43 -0.01 -1.94; Co -0.82 -1.16 -3.85; Si -1.56 -2.22 -1.83; Si 1.58 2.24 -1.85; Si 1.64 -1.10 0.11; Si -1.58 1.18 0.12; Si -1.56 1.09 -3.81; Si 1.55 -1.11 -3.81"}}, {"site_under_the_outermost_atoms_Å": 3.8, "the_guest_lies": "in the site", "formation_energy_eV": {"rev-vdW-DF2": 0.18, "RPBE": 0.31, "BEEF-vdW": 0.22, "r²SCAN+rVV10": 0.52, "range": "0.34 eV, 111% of their mean size", "signs": "agree"}, "in_rev-vdW-DF2": {"move_off_the_site_Å": 0.12, "height_over_the_clean_face's_outermost_atoms_Å": -3.68, "nearest_neighbours_Å": {"Co": [2.42, 2.42, 2.44, 2.46], "Si": [2.73, 2.74, 2.75, 2.75, 2.77, 2.77]}, "bader_charge_e": 1.32, "largest_move_of_a_film_atom_Å": 0.24, "it_and_its_neighbours_Å": "Sc 0.00 0.00 -3.68; Co 2.42 0.00 -3.73; Co -0.81 2.28 -3.73; Co -0.83 -1.17 -1.71; Co -0.81 -1.14 -5.71; Si 1.57 2.23 -3.77; Si -1.58 -2.23 -3.74; Si 1.60 -1.13 -1.76; Si -1.60 1.14 -1.76; Si -1.57 1.10 -5.69; Si 1.56 -1.11 -5.69"}}], "run_times": ["rev-vdW-DF2 single points on a crystal at several volumes in VASP, 3 runs (2 to 3 atoms): 390 to 442 s each on 16 vCPUs (AMD EPYC).", "RPBE single points on a crystal at several volumes in VASP, 3 runs (2 to 3 atoms): 23 to 56 s each on 16 vCPUs (AMD EPYC).", "BEEF-vdW single points on a crystal at several volumes in VASP, 3 runs (2 to 3 atoms): 395 to 589 s each on 16 vCPUs (AMD EPYC).", "r²SCAN+rVV10 single points on a crystal at several volumes in VASP, 3 runs (2 to 3 atoms): 148 to 367 s each on 16 vCPUs (AMD EPYC).", "a search with the learned potential PET-MAD, 4 runs (72 atoms): 42 to 129 s each on 16 vCPUs (AMD EPYC, Intel Xeon).", "rev-vdW-DF2 relaxation of a slab in VASP, with the learned potential PET-MAD choosing the steps, 6 runs (72 atoms): 400 to 572 s each on 16 vCPUs (AMD EPYC).", "rev-vdW-DF2 single point on a slab in VASP, with Bader's charges by critic2, 4 runs (72 atoms): 459 to 645 s each on 16 vCPUs (AMD EPYC, Intel Xeon).", "RPBE, BEEF-vdW and r²SCAN+rVV10 single points on a slab in VASP, 4 runs (72 atoms): 1,858 to 2,706 s each on 16 vCPUs (AMD EPYC).", "rev-vdW-DF2 test for spin in VASP, 4 runs (72 atoms): 737 to 1,187 s each on 16 vCPUs (AMD EPYC)."]}